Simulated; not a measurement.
{"series": "on hydroxylated monoclinic HfO₂(-111), with 2.3 terminal OH and 2.3 bridging OH per nm²: MF₄ binds at O–H and loses F as HF", "what_changes": "the central atom M", "about": "These values are gathered from the members' own records, and the series may have further members that aren't given here. A pair of members is compared in the methods that have both. The methods disagree on it if two put it in opposite orders, each by more than any stated margin, and it's otherwise too close to tell if one is within that margin. Signs are counted likewise. A percentage is null where the mean size is within the margin. Agreement between methods doesn't show that they're right.", "quantities": [{"quantity": "the barrier from the lowest earlier minimum on the surface to the saddle, in eV", "methods_and_checks": ["Plane-wave PAW DFT on slabs in VASP 6.6.1, with no zero-point terms. A learned potential proposed the structures, r²SCAN+rVV10 converged them, and any other method is a single point on those. This sort of step missed our check against measurements. Against 4 measured apparent activation energies, of silanes with silica's OH and of water with Al–CH₃, with zero-point terms added, r²SCAN+rVV10 was off by 0.27 eV on average (31% of their mean size), and too low in 2. On the same structures the error was 0.26 eV (30%) in HSE06-D3(BJ), 0.28 eV (33%) in rev-vdW-DF2, 0.48 eV (56%) in RPBE. Of 5 differences over 0.3 eV between those cases, r²SCAN+rVV10 had the right sign in 3, and was off by 0.45 eV (55%) on average. One reference was measured in supercritical CO₂, and one is our slope through two measured rates. No barrier of a metal precursor, or on a nitride, was checked. As a rough test of energies, one molecule's ligand exchanges in r²SCAN+rVV10 released this share of a whole cycle's measured heat, which includes the film's condensation: 72% for Al₂O₃. These checks, and any counts of repeated searches, are from calculations in our DFT code, another code. On our DFT code's structures for 81 cases, VASP's barriers and energies differed from that code's by a mean 0.016 eV in r²SCAN+rVV10 (1.4% of their mean size), by 0.009 eV or less in HSE06-D3(BJ) and RPBE (under 1%), and by 0.031 eV in rev-vdW-DF2 (3%). In the 38 quickest of 64 cases that were repeated whole, r²SCAN+rVV10's values differed by a median 0.013 eV (1%). But three of those searches ended with another path or site, and had values up to fourfold, or 1.5 eV, apart. RPBE has no dispersion term, so can put a state that dispersion binds, as it does a large adsorbed molecule, far too high. The methods' agreement is therefore also counted without it."], "members": [{"member": "Ge", "note": "Its own record lists a doubt.", "r²SCAN+rVV10": 1.23, "HSE06-D3(BJ)": 1.02, "rev-vdW-DF2": 1.0, "RPBE": 0.74}, {"member": "Ti", "r²SCAN+rVV10": 0.99, "HSE06-D3(BJ)": 0.97, "rev-vdW-DF2": 0.9, "RPBE": 0.92}], "agreement": {"margin": 0.03, "all methods but RPBE": {"on_each_member's_sign": {"agree": 2, "disagree": 0}, "on_each_pair's_order": {"agree": 1, "disagree": 0}}, "all methods": {"on_each_member's_sign": {"agree": 2, "disagree": 0}, "on_each_pair's_order": {"agree": 0, "disagree": 1}}, "HSE06-D3(BJ) against r²SCAN+rVV10": {"on_each_member's_sign": {"agree": 2, "disagree": 0}, "on_each_pair's_order": {"agree": 1, "disagree": 0}, "mean_difference": -0.115, "mean_absolute_difference_as_percent_of_the_mean_size": 10.4, "mean_absolute_difference_in_changes_between_members_as_percent_of_their_mean_size": 79.2}, "rev-vdW-DF2 against r²SCAN+rVV10": {"on_each_member's_sign": {"agree": 2, "disagree": 0}, "on_each_pair's_order": {"agree": 1, "disagree": 0}, "mean_difference": -0.16, "mean_absolute_difference_as_percent_of_the_mean_size": 14.4, "mean_absolute_difference_in_changes_between_members_as_percent_of_their_mean_size": 58.3}, "RPBE against r²SCAN+rVV10": {"on_each_member's_sign": {"agree": 2, "disagree": 0}, "on_each_pair's_order": {"agree": 0, "disagree": 1}, "mean_difference": -0.28, "mean_absolute_difference_as_percent_of_the_mean_size": 25.2, "mean_absolute_difference_in_changes_between_members_as_percent_of_their_mean_size": 175.0}}}, {"quantity": "the largest rise on the whole way from the reactants to the products, any desorption included, in eV", "methods_and_checks": ["Plane-wave PAW DFT on slabs in VASP 6.6.1, with no zero-point terms. A learned potential proposed the structures, r²SCAN+rVV10 converged them, and any other method is a single point on those. This sort of step missed our check against measurements. Against 4 measured apparent activation energies, of silanes with silica's OH and of water with Al–CH₃, with zero-point terms added, r²SCAN+rVV10 was off by 0.27 eV on average (31% of their mean size), and too low in 2. On the same structures the error was 0.26 eV (30%) in HSE06-D3(BJ), 0.28 eV (33%) in rev-vdW-DF2, 0.48 eV (56%) in RPBE. Of 5 differences over 0.3 eV between those cases, r²SCAN+rVV10 had the right sign in 3, and was off by 0.45 eV (55%) on average. One reference was measured in supercritical CO₂, and one is our slope through two measured rates. No barrier of a metal precursor, or on a nitride, was checked. As a rough test of energies, one molecule's ligand exchanges in r²SCAN+rVV10 released this share of a whole cycle's measured heat, which includes the film's condensation: 72% for Al₂O₃. These checks, and any counts of repeated searches, are from calculations in our DFT code, another code. On our DFT code's structures for 81 cases, VASP's barriers and energies differed from that code's by a mean 0.016 eV in r²SCAN+rVV10 (1.4% of their mean size), by 0.009 eV or less in HSE06-D3(BJ) and RPBE (under 1%), and by 0.031 eV in rev-vdW-DF2 (3%). In the 38 quickest of 64 cases that were repeated whole, r²SCAN+rVV10's values differed by a median 0.013 eV (1%). But three of those searches ended with another path or site, and had values up to fourfold, or 1.5 eV, apart. RPBE has no dispersion term, so can put a state that dispersion binds, as it does a large adsorbed molecule, far too high. The methods' agreement is therefore also counted without it."], "members": [{"member": "Ge", "note": "Its own record lists a doubt.", "r²SCAN+rVV10": 1.36, "HSE06-D3(BJ)": 1.02, "rev-vdW-DF2": 1.07, "RPBE": 0.74}, {"member": "Ti", "r²SCAN+rVV10": 1.13, "HSE06-D3(BJ)": 0.97, "rev-vdW-DF2": 0.93, "RPBE": 0.92}], "agreement": {"margin": 0.03, "all methods but RPBE": {"on_each_member's_sign": {"agree": 2, "disagree": 0}, "on_each_pair's_order": {"agree": 1, "disagree": 0}}, "all methods": {"on_each_member's_sign": {"agree": 2, "disagree": 0}, "on_each_pair's_order": {"agree": 0, "disagree": 1}}, "HSE06-D3(BJ) against r²SCAN+rVV10": {"on_each_member's_sign": {"agree": 2, "disagree": 0}, "on_each_pair's_order": {"agree": 1, "disagree": 0}, "mean_difference": -0.25, "mean_absolute_difference_as_percent_of_the_mean_size": 20.1, "mean_absolute_difference_in_changes_between_members_as_percent_of_their_mean_size": 78.3}, "rev-vdW-DF2 against r²SCAN+rVV10": {"on_each_member's_sign": {"agree": 2, "disagree": 0}, "on_each_pair's_order": {"agree": 1, "disagree": 0}, "mean_difference": -0.245, "mean_absolute_difference_as_percent_of_the_mean_size": 19.7, "mean_absolute_difference_in_changes_between_members_as_percent_of_their_mean_size": 39.1}, "RPBE against r²SCAN+rVV10": {"on_each_member's_sign": {"agree": 2, "disagree": 0}, "on_each_pair's_order": {"agree": 0, "disagree": 1}, "mean_difference": -0.415, "mean_absolute_difference_as_percent_of_the_mean_size": 33.3, "mean_absolute_difference_in_changes_between_members_as_percent_of_their_mean_size": 178.3}}}, {"quantity": "the saddle's energy from the gas, in eV", "methods_and_checks": ["Plane-wave PAW DFT on slabs in VASP 6.6.1, with no zero-point terms. A learned potential proposed the structures, r²SCAN+rVV10 converged them, and any other method is a single point on those. This sort of step missed our check against measurements. Against 4 measured apparent activation energies, of silanes with silica's OH and of water with Al–CH₃, with zero-point terms added, r²SCAN+rVV10 was off by 0.27 eV on average (31% of their mean size), and too low in 2. On the same structures the error was 0.26 eV (30%) in HSE06-D3(BJ), 0.28 eV (33%) in rev-vdW-DF2, 0.48 eV (56%) in RPBE. Of 5 differences over 0.3 eV between those cases, r²SCAN+rVV10 had the right sign in 3, and was off by 0.45 eV (55%) on average. One reference was measured in supercritical CO₂, and one is our slope through two measured rates. No barrier of a metal precursor, or on a nitride, was checked. As a rough test of energies, one molecule's ligand exchanges in r²SCAN+rVV10 released this share of a whole cycle's measured heat, which includes the film's condensation: 72% for Al₂O₃. These checks, and any counts of repeated searches, are from calculations in our DFT code, another code. On our DFT code's structures for 81 cases, VASP's barriers and energies differed from that code's by a mean 0.016 eV in r²SCAN+rVV10 (1.4% of their mean size), by 0.009 eV or less in HSE06-D3(BJ) and RPBE (under 1%), and by 0.031 eV in rev-vdW-DF2 (3%). In the 38 quickest of 64 cases that were repeated whole, r²SCAN+rVV10's values differed by a median 0.013 eV (1%). But three of those searches ended with another path or site, and had values up to fourfold, or 1.5 eV, apart. RPBE has no dispersion term, so can put a state that dispersion binds, as it does a large adsorbed molecule, far too high. The methods' agreement is therefore also counted without it."], "members": [{"member": "Ge", "note": "Its own record lists a doubt.", "r²SCAN+rVV10": -2.04, "HSE06-D3(BJ)": -1.83, "rev-vdW-DF2": -1.59, "RPBE": -0.26}, {"member": "Ti", "r²SCAN+rVV10": -2.06, "HSE06-D3(BJ)": -2.0, "rev-vdW-DF2": -1.52, "RPBE": -0.2}], "agreement": {"margin": 0.03, "all methods but RPBE": {"on_each_member's_sign": {"agree": 2, "disagree": 0}, "on_each_pair's_order": {"agree": 0, "disagree": 1}}, "all methods": {"on_each_member's_sign": {"agree": 2, "disagree": 0}, "on_each_pair's_order": {"agree": 0, "disagree": 1}}, "HSE06-D3(BJ) against r²SCAN+rVV10": {"on_each_member's_sign": {"agree": 2, "disagree": 0}, "on_each_pair's_order": {"agree": 0, "disagree": 0, "too_close_to_tell": 1}, "mean_difference": 0.135, "mean_absolute_difference_as_percent_of_the_mean_size": 6.6, "mean_absolute_difference_in_changes_between_members_as_percent_of_their_mean_size": null}, "rev-vdW-DF2 against r²SCAN+rVV10": {"on_each_member's_sign": {"agree": 2, "disagree": 0}, "on_each_pair's_order": {"agree": 0, "disagree": 0, "too_close_to_tell": 1}, "mean_difference": 0.495, "mean_absolute_difference_as_percent_of_the_mean_size": 24.1, "mean_absolute_difference_in_changes_between_members_as_percent_of_their_mean_size": null}, "RPBE against r²SCAN+rVV10": {"on_each_member's_sign": {"agree": 2, "disagree": 0}, "on_each_pair's_order": {"agree": 0, "disagree": 0, "too_close_to_tell": 1}, "mean_difference": 1.82, "mean_absolute_difference_as_percent_of_the_mean_size": 88.8, "mean_absolute_difference_in_changes_between_members_as_percent_of_their_mean_size": null}}}, {"quantity": "the adsorption energy, in eV", "methods_and_checks": ["Plane-wave PAW DFT on slabs in VASP 6.6.1, with no zero-point terms. A learned potential proposed the structures, r²SCAN+rVV10 converged them, and any other method is a single point on those. This sort of step missed our check against measurements. Against 4 measured apparent activation energies, of silanes with silica's OH and of water with Al–CH₃, with zero-point terms added, r²SCAN+rVV10 was off by 0.27 eV on average (31% of their mean size), and too low in 2. On the same structures the error was 0.26 eV (30%) in HSE06-D3(BJ), 0.28 eV (33%) in rev-vdW-DF2, 0.48 eV (56%) in RPBE. Of 5 differences over 0.3 eV between those cases, r²SCAN+rVV10 had the right sign in 3, and was off by 0.45 eV (55%) on average. One reference was measured in supercritical CO₂, and one is our slope through two measured rates. No barrier of a metal precursor, or on a nitride, was checked. As a rough test of energies, one molecule's ligand exchanges in r²SCAN+rVV10 released this share of a whole cycle's measured heat, which includes the film's condensation: 72% for Al₂O₃. These checks, and any counts of repeated searches, are from calculations in our DFT code, another code. On our DFT code's structures for 81 cases, VASP's barriers and energies differed from that code's by a mean 0.016 eV in r²SCAN+rVV10 (1.4% of their mean size), by 0.009 eV or less in HSE06-D3(BJ) and RPBE (under 1%), and by 0.031 eV in rev-vdW-DF2 (3%). In the 38 quickest of 64 cases that were repeated whole, r²SCAN+rVV10's values differed by a median 0.013 eV (1%). But three of those searches ended with another path or site, and had values up to fourfold, or 1.5 eV, apart. RPBE has no dispersion term, so can put a state that dispersion binds, as it does a large adsorbed molecule, far too high. The methods' agreement is therefore also counted without it."], "members": [{"member": "Ge", "note": "Its own record lists a doubt.", "r²SCAN+rVV10": -3.27, "HSE06-D3(BJ)": -2.85, "rev-vdW-DF2": -2.59, "RPBE": -1.0}, {"member": "Ti", "r²SCAN+rVV10": -3.05, "HSE06-D3(BJ)": -2.97, "rev-vdW-DF2": -2.42, "RPBE": -1.12}], "agreement": {"margin": 0.03, "all methods but RPBE": {"on_each_member's_sign": {"agree": 2, "disagree": 0}, "on_each_pair's_order": {"agree": 0, "disagree": 1}}, "all methods": {"on_each_member's_sign": {"agree": 2, "disagree": 0}, "on_each_pair's_order": {"agree": 0, "disagree": 1}}, "HSE06-D3(BJ) against r²SCAN+rVV10": {"on_each_member's_sign": {"agree": 2, "disagree": 0}, "on_each_pair's_order": {"agree": 0, "disagree": 1}, "mean_difference": 0.25, "mean_absolute_difference_as_percent_of_the_mean_size": 7.9, "mean_absolute_difference_in_changes_between_members_as_percent_of_their_mean_size": 154.5}, "rev-vdW-DF2 against r²SCAN+rVV10": {"on_each_member's_sign": {"agree": 2, "disagree": 0}, "on_each_pair's_order": {"agree": 1, "disagree": 0}, "mean_difference": 0.655, "mean_absolute_difference_as_percent_of_the_mean_size": 20.7, "mean_absolute_difference_in_changes_between_members_as_percent_of_their_mean_size": 22.7}, "RPBE against r²SCAN+rVV10": {"on_each_member's_sign": {"agree": 2, "disagree": 0}, "on_each_pair's_order": {"agree": 0, "disagree": 1}, "mean_difference": 2.1, "mean_absolute_difference_as_percent_of_the_mean_size": 66.5, "mean_absolute_difference_in_changes_between_members_as_percent_of_their_mean_size": 154.5}}}, {"quantity": "the reaction energy, in eV", "methods_and_checks": ["Plane-wave PAW DFT on slabs in VASP 6.6.1, with no zero-point terms. A learned potential proposed the structures, r²SCAN+rVV10 converged them, and any other method is a single point on those. This sort of step missed our check against measurements. Against 4 measured apparent activation energies, of silanes with silica's OH and of water with Al–CH₃, with zero-point terms added, r²SCAN+rVV10 was off by 0.27 eV on average (31% of their mean size), and too low in 2. On the same structures the error was 0.26 eV (30%) in HSE06-D3(BJ), 0.28 eV (33%) in rev-vdW-DF2, 0.48 eV (56%) in RPBE. Of 5 differences over 0.3 eV between those cases, r²SCAN+rVV10 had the right sign in 3, and was off by 0.45 eV (55%) on average. One reference was measured in supercritical CO₂, and one is our slope through two measured rates. No barrier of a metal precursor, or on a nitride, was checked. As a rough test of energies, one molecule's ligand exchanges in r²SCAN+rVV10 released this share of a whole cycle's measured heat, which includes the film's condensation: 72% for Al₂O₃. These checks, and any counts of repeated searches, are from calculations in our DFT code, another code. On our DFT code's structures for 81 cases, VASP's barriers and energies differed from that code's by a mean 0.016 eV in r²SCAN+rVV10 (1.4% of their mean size), by 0.009 eV or less in HSE06-D3(BJ) and RPBE (under 1%), and by 0.031 eV in rev-vdW-DF2 (3%). In the 38 quickest of 64 cases that were repeated whole, r²SCAN+rVV10's values differed by a median 0.013 eV (1%). But three of those searches ended with another path or site, and had values up to fourfold, or 1.5 eV, apart. RPBE has no dispersion term, so can put a state that dispersion binds, as it does a large adsorbed molecule, far too high. The methods' agreement is therefore also counted without it."], "members": [{"member": "Ge", "note": "Its own record lists a doubt.", "r²SCAN+rVV10": -1.91, "HSE06-D3(BJ)": -1.85, "rev-vdW-DF2": -1.52, "RPBE": -0.57}, {"member": "Ti", "r²SCAN+rVV10": -1.92, "HSE06-D3(BJ)": -2.02, "rev-vdW-DF2": -1.49, "RPBE": -0.54}], "agreement": {"margin": 0.03, "all methods but RPBE": {"on_each_member's_sign": {"agree": 2, "disagree": 0}, "on_each_pair's_order": {"agree": 0, "disagree": 0, "too_close_to_tell": 1}}, "all methods": {"on_each_member's_sign": {"agree": 2, "disagree": 0}, "on_each_pair's_order": {"agree": 0, "disagree": 0, "too_close_to_tell": 1}}, "HSE06-D3(BJ) against r²SCAN+rVV10": {"on_each_member's_sign": {"agree": 2, "disagree": 0}, "on_each_pair's_order": {"agree": 0, "disagree": 0, "too_close_to_tell": 1}, "mean_difference": -0.02, "mean_absolute_difference_as_percent_of_the_mean_size": 4.2, "mean_absolute_difference_in_changes_between_members_as_percent_of_their_mean_size": null}, "rev-vdW-DF2 against r²SCAN+rVV10": {"on_each_member's_sign": {"agree": 2, "disagree": 0}, "on_each_pair's_order": {"agree": 0, "disagree": 0, "too_close_to_tell": 1}, "mean_difference": 0.41, "mean_absolute_difference_as_percent_of_the_mean_size": 21.4, "mean_absolute_difference_in_changes_between_members_as_percent_of_their_mean_size": null}, "RPBE against r²SCAN+rVV10": {"on_each_member's_sign": {"agree": 2, "disagree": 0}, "on_each_pair's_order": {"agree": 0, "disagree": 0, "too_close_to_tell": 1}, "mean_difference": 1.36, "mean_absolute_difference_as_percent_of_the_mean_size": 71.0, "mean_absolute_difference_in_changes_between_members_as_percent_of_their_mean_size": null}}}]}